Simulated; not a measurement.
{"formula": "CuInTiSe3", "space_group": "Cmcm", "property": "Bader charges", "method": {"name": "r²SCAN, with Bader's analysis of the density", "program": "our DFT code", "known_error": "In our tests on over 100 crystals, our DFT code's and VASP's mean charges of an element differed by 0.01 e in the median, and by about 0.3 e at most, in perchlorates, where our DFT code's match a calculation with all the electrons."}, "notes": ["A Bader charge is not an oxidation state: in a salt it's usually smaller, and in an alloy it also counts how the atoms share the space.", "Our own script averages the atoms' charges, and gives any maximum of the density on a bond between two like atoms of a non-metal or metalloid to those atoms.", "Electrons between the atoms, as in an electride, count as an atom's unless the density has a maximum there.", "The remaining notes are on the crystal's structure and ground state.", "r²SCAN puts Cu's and Ag's filled d levels too high, so such a compound's gap is typically 0.6 to 1.1 eV too narrow, and can close."], "structure": {"cell": {"a": 3.711, "b": 14.196, "c": 9.842}, "sites": [["Cu", "4c", 0, 0.4627, 0.25], ["In", "4c", 0, 0.7512, 0.25], ["Ti", "4a", 0, 0, 0], ["Se", "4c", 0, 0.0686, 0.25], ["Se", "8f", 0, 0.3744, 0.0461]], "relaxed_in": "r²SCAN", "starting_structure": "a calculated one from the Open Quantum Materials Database"}, "values": {"mean_charges_e": {"Cu": 0.35, "In": 0.73, "Ti": 1.69, "Se": -0.93}, "mean_basin_volumes_Å3": {"Cu": 12.7, "In": 24.9, "Ti": 10.1, "Se": 27.3}}, "ground_state": {"method": "r²SCAN", "program": "our DFT code", "energy_above_hull_meV_per_atom": 87, "magnetic_order": "none"}, "run_times": {"this_property": ["Our DFT code, r²SCAN single point with Bader charges (12 atoms, 432 k-points): 26 s on 16 vCPUs (Intel Xeon)."]}}